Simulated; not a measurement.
{"formula": "NbPdCu", "space_group": "P-6m2", "property": "plasma frequency and Fermi velocity", "method": {"name": "r²SCAN", "program": "The DFT code and BoltzTraP2 26.3.1", "known_error": "In our tests on 28 metals, its plasma frequencies missed the measured ones by 13% in the median and were mostly too high, most of all in the magnets Fe and FeSn, at 1.7 and 2.6 times the measured."}, "notes": ["BoltzTraP2 interpolated the bands from 351 irreducible k-points. The sums over the Fermi surface are at 300 K, without spin–orbit coupling. The plasma frequency is Drude's, unscreened. All electrons are taken to have one mean free path λ, which isn't calculated. Correlations that make electrons heavier are left out."], "values": {"plasma_frequency_eV": 5.89, "rms_fermi_velocity_1e5_m_per_s": 4.99, "resistivity_times_mean_free_path_1e-16_ohm_m2": 7.65, "lowest_plasma_frequency_eV": 5.68, "highest_plasma_frequency_eV": 6.29, "resistivity_times_mean_free_path_along_best_axis_1e-16_ohm_m2": 6.67, "resistivity_times_mean_free_path_along_worst_axis_1e-16_ohm_m2": 8.26}, "structure": {"cell": {"a": 4.348, "c": 2.692}, "sites": [["Nb", "1a", 0, 0, 0], ["Pd", "1d", "1/3", "2/3", 0.5], ["Cu", "1f", "2/3", "1/3", 0.5]], "relaxed_in": "r²SCAN", "starting_structure": "a calculated one from the Alexandria database"}, "ground_state": {"method": "r²SCAN", "program": "dft", "energy_above_hull_meV_per_atom": 52, "magnetic_order": "none"}, "notes_on_the_results": {"notes": ["The plasma frequency is 5.68 eV in the ab plane and 6.29 along c, with a root mean square of 5.89. On their own k-mesh, these sums have 0.78 states per eV and atom at the Fermi level.", "The resistivity times λ is 8.26 × 10⁻¹⁶ Ω m² in the ab plane and 6.67 along c, with a harmonic mean of 7.65."]}, "run_times": {"this_property": ["r²SCAN single point with band energies, 3 runs (3 atoms, 1,215 k-points): from 9 s (bands at 144 k-points) to 15 s (bands at 320 k-points) on 4 vCPUs (AMD EPYC), summing to 36 s.", "BoltzTraP2, band interpolation and Boltzmann transport, 2 runs (3 atoms, 3 bands): 10 s (144 irreducible k-points) and 11 s (351 irreducible k-points) on 4 vCPUs (AMD EPYC).", "Together these used 3.8 vCPU-minutes."]}}